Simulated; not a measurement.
{"formula": "Rh", "space_group": "Fm-3m", "property": "the elastic constants, and the bulk, shear and Young's moduli, in a hybrid", "method": {"name": "small strains in a hybrid, starting from the crystal as relaxed in HSEsol", "program": "dft", "run_in": "HSEsol", "as_run": ["The DFT code strained the relaxed crystal in HSEsol. Its stresses are corrected for a coarse k-mesh by runs of r²SCAN. r²SCAN has next to no gap there, so that correction is rough."], "in_general": "The crystal is strained slightly along each independent direction, in the hybrid that relaxed it and its own magnetic order. Each cell's atoms are relaxed on a coarse k-mesh, and r²SCAN's change of stress on a fine one corrects for that, except in a magnetic or correlated insulator, or where a strain nearly closes r²SCAN's gap. The moduli are Hill's means at 0 K. The DFT code relaxes the crystal and each strained cell's atoms, and gives the stresses. Our own scripts combine them and fit the constants."}, "caution": "Some of these results are doubtful; see the notes after them.", "structure": {"cell": {"a": 3.749}, "sites": [["Rh", "4a", 0, 0, 0]], "relaxed_in": "HSEsol", "starting_structure": "a measured one from the Crystallography Open Database"}, "values": {"bulk_modulus_in_GPa": 322, "shear_modulus_in_GPa": 189, "Young's_modulus_in_GPa": 474}, "notes_on_the_results": {"notes": ["The DFT code strained the relaxed crystal in HSEsol. Its stresses are corrected for a coarse k-mesh by runs of r²SCAN. r²SCAN has next to no gap there, so that correction is rough.", "Elastic constants in GPa (atoms relaxed under strains of about 2%): C₁₁ = 515, C₁₂ = 225, C₄₄ = 225.", "A polycrystal, by Hill's mean: bulk modulus 322 GPa, shear modulus 189 GPa, Young's modulus 474 GPa, Poisson's ratio 0.25.", "With 4,913 k-points on the coarse mesh in place of 3,375, the bulk and shear moduli are 322 and 188 GPa, and single strains' stiffnesses move by up to 1%.", "Held at the hybrid's lattice and not its own, and with its atoms relaxed, r²SCAN gives a bulk modulus of 347 GPa and a shear modulus of 187 GPa."], "on_the_method": {"caveats": ["With 4,913 k-points on the coarse mesh in place of 3,375, the bulk and shear moduli are 322 and 188 GPa, and single strains' stiffnesses move by up to 1%."]}}, "run_times": {"this_calculation": ["r²SCAN relaxation in a fixed cell for the elastic constants (1 atom, 31×31×31 k-mesh, 1 step): 5 s on 4 vCPUs (Intel Xeon).", "r²SCAN relaxation in a fixed cell for the elastic constants, 2 runs (1 atom, 31×31×31 k-mesh, 1 step): 13 to 26 s each on 16 vCPUs (Intel Xeon).", "HSEsol relaxation in a fixed cell for the elastic constants, 2 runs (1 atom, 15×15×15 k-mesh, 1 step): 31 to 45 s each on 16 vCPUs (AMD EPYC).", "r²SCAN single point for the elastic constants, 6 runs (1 atom): from 2 s (15×15×15 k-mesh) to 18 s (31×31×31 k-mesh) on 4 vCPUs (Intel Xeon), summing to 49 s.", "HSEsol single point for the elastic constants, 2 runs (1 atom, 17×17×17 k-mesh): 64 to 72 s each on 16 vCPUs (AMD EPYC).", "Together these used 71 vCPU-minutes."]}}